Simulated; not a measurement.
{"formula": "BaEr2Te4", "space_group": "Pnma", "property": "Bader charges", "method": {"name": "r²SCAN+rVV10, with Bader's analysis of the density", "program": "our DFT code", "known_error": "In our tests on ten compounds of lanthanides with 4f in the core, our DFT code's charge on the lanthanide was 0.03 to 0.08 e higher than VASP's, and no other element's differed by more."}, "notes": ["A Bader charge is not an oxidation state: in a salt it's usually smaller, and in an alloy it also counts how the atoms share the space.", "Our own script averages the atoms' charges, and gives any maximum of the density on a bond between two like atoms of a non-metal or metalloid to those atoms.", "The values leave out spin–orbit coupling.", "The remaining notes are on the crystal's structure and ground state.", "Er is calculated as trivalent, with its 4f electrons held in the core, so their moment and levels are left out. Its PAW file is pslibrary's, regenerated with an added f projector that was set by agreement with VASP.", "Without spin–orbit coupling, a narrow gap in r²SCAN+rVV10 of a compound of Sb, Te, Hg or Tl can be too wide as well as too narrow.", "With spin–orbit coupling a gap in r²SCAN+rVV10 is usually too narrow, so it needn't be nearer the real one than the gap without.", "The ground state's values with spin–orbit coupling are our DFT code's without it, plus the changes that VASP finds in r²SCAN, since our DFT code can't add it with our PAW files that hold 4f electrons in the core."], "caution": "The crystal's structure or ground state is in some doubt; see the notes after the results.", "values": {"mean_charges_e": {"Ba": 1.41, "Er": 1.8, "Te": -1.25}, "mean_basin_volumes_Å3": {"Ba": 28.3, "Er": 17.0, "Te": 44.9}}, "structure": {"cell": {"a": 13.634, "b": 4.417, "c": 16.06}, "sites": [["Ba", "4c", 0.2381, 0.25, 0.1701], ["Er", "4c", 0.058, 0.25, 0.3905], ["Er", "4c", 0.0815, 0.25, 0.9037], ["Te", "4c", 0.091, 0.25, 0.5758], ["Te", "4c", 0.2959, 0.25, 0.8416], ["Te", "4c", 0.3736, 0.25, 0.5288], ["Te", "4c", 0.4722, 0.25, 0.2841]], "relaxed_in": "r²SCAN+rVV10", "starting_structure": "a measured one from the Crystallography Open Database"}, "ground_state": {"method": "r²SCAN+rVV10", "program": "our DFT code", "energy_above_hull_meV_per_atom": 0, "magnetic_order_without_4f_moments": "none"}, "notes_on_the_results": {"notes": ["The remaining notes are on the crystal's structure and ground state.", "The ground state's band edges weren't searched for again with spin–orbit coupling, so its gap with that may be too wide."]}, "run_times": {"this_property": ["Our DFT code, r²SCAN+rVV10 single point with Bader charges (28 atoms, 60 k-points): 55 s on 16 vCPUs (AMD EPYC)."]}}